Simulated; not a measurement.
{"formula": "Ba2MgO2Cl2", "space_group": "I4/mmm", "property": "Bader charges", "method": {"name": "r²SCAN, with Bader's analysis of the density", "program": "our DFT code", "known_error": "In our tests on over 100 crystals, our DFT code's and VASP's mean charges of an element differed by 0.01 e in the median, and by about 0.3 e at most, in perchlorates, where our DFT code's match a calculation with all the electrons."}, "notes": ["A Bader charge is not an oxidation state: in a salt it's usually smaller, and in an alloy it also counts how the atoms share the space.", "Our own script averages the atoms' charges, and gives any maximum of the density on a bond between two like atoms of a non-metal or metalloid to those atoms.", "The remaining notes are on the crystal's structure and ground state.", "The gap in r²SCAN is typically 20 to 30% too narrow, by our tests."], "structure": {"cell": {"a": 4.239, "c": 15.884}, "sites": [["Ba", "4e", 0, 0, 0.3907], ["Mg", "2a", 0, 0, 0], ["O", "4c", 0, 0.5, 0], ["Cl", "4e", 0, 0, 0.1773]], "relaxed_in": "r²SCAN", "starting_structure": "a calculated one from the Alexandria database"}, "values": {"mean_charges_e": {"Ba": 1.54, "Mg": 1.74, "O": -1.57, "Cl": -0.84}, "mean_basin_volumes_Å3": {"Ba": 23.4, "Mg": 5.3, "O": 15.4, "Cl": 29.8}}, "ground_state": {"method": "r²SCAN", "program": "our DFT code", "energy_above_hull_meV_per_atom": 52, "magnetic_order": "none"}, "run_times": {"this_property": ["Our DFT code, r²SCAN single point with Bader charges (7 atoms, 400 k-points): 11 s on 4 vCPUs (Intel Xeon)."]}}